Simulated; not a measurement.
{"formula": "Ca2EuRuO6", "space_group": "Pc", "property": "Mössbauer parameters", "of": {"nucleus": "151Eu"}, "method": {"name": "r²SCAN", "program": "dft", "known_error": "In our tests its isomer shifts missed 26 measured ones by 1.3 mm/s on average, of a range of 14."}, "notes": ["The parameters are for atoms at rest. Velocities are for the γ ray of 21.54 keV. The coupling is eQVzz, for the ground level's tabulated quadrupole moment Q of +903 mb (Stone, IAEA, INDC(NDS)-0833, 2021).", "The isomer shift is against EuF₃, from the density at the nucleus by a straight line that is fitted to the measured shifts of 26 sites. It spreads the shifts of Eu(II) about half as widely again as they are measured. For Eu(III) it has held only in oxides and a fluoride. Beside Cl and Br, r²SCAN left that ion partly divalent, and its shift 4 mm/s too low. We haven't compared this nucleus's calculated couplings with measured ones.", "Spin–orbit coupling is left out, which can move the gradients at and beside Eu. In our tests it moved some heavy elements' by next to nothing, and Bi's in Bi₂Se₃ by over half.", "The gradients are those of the magnetic state, whose order, uneven filling of the orbitals or slight distortion can give a site a gradient or an asymmetry that the structure's symmetry forbids.", "The remaining notes are on the crystal's structure and ground state.", "r²SCAN puts Eu's filled 4f levels too high, which narrows the gap of a compound of divalent Eu or closes it, and its volume can be 5% too small. It also binds trivalent Eu too weakly, by about 0.6 eV for each Eu atom beyond its usual error, in our test against measurement.", "Beside the open 4f shell of trivalent Ce, Eu or Yb, the gap in r²SCAN usually opens at the 4f levels, and was 4 to 8 times too narrow in our tests on five oxides.", "r²SCAN can choose the wrong magnetic order, or give one to a crystal that really has none."], "caution": "The crystal's structure or ground state is in some doubt; see the notes after the results.", "values": {"sites": {"Eu": {"isomer_shift_mm_per_s": 0.0, "quadrupole_coupling_mm_per_s": null}}}, "structure": {"cell": {"a": 5.521, "b": 5.844, "c": 9.726, "beta": 124.91}, "sites": [["Ca", "2a", 0, 0.19, 0], ["Ca", "2a", 0.2637, 0.2452, 0.7455], ["Eu", "2a", 0.5224, 0.3136, 0.4853], ["Ru", "2a", 0.766, 0.248, 0.2461], ["O", "2a", 0.0037, 0.4278, 0.1977], ["O", "2a", 0.1142, 0.193, 0.4748], ["O", "2a", 0.4217, 0.3063, 0.0198], ["O", "2a", 0.5316, 0.0732, 0.3012], ["O", "2a", 0.6634, 0.4765, 0.8195], ["O", "2a", 0.8589, 0.0322, 0.6746]], "relaxed_in": "r²SCAN", "starting_structure": "a guess, made by putting other elements into another crystal's structure, and relaxing or resizing it with learned potentials"}, "ground_state": {"method": "r²SCAN", "program": "dft", "energy_above_hull_meV_per_atom": 2, "magnetic_order": "antiferromagnetic"}, "notes_on_the_results": {"notes": ["At Eu the calculation gives a quadrupole coupling eQVzz of −15.18 mm/s, from Vzz = −12.1 at 52° to its shortest bond (to O) and η = 0.96, with Vzz in 10²¹ V/m².", "No quadrupole coupling is given as a value, since the f shell isn't half full, and this calculation can't be relied on for which of its orbitals are filled.", "No hyperfine field is given, since in our tests at Eu and Gd its contact part was 3 to 8 times the whole measured field.", "The remaining notes are on the crystal's structure and ground state.", "Its Eu has a moment of about 6 μB, which marks it as trivalent, or nearly so. The real trivalent ion has no moment in its ground state, since its orbital moment, which is left out here, cancels its spin. r²SCAN also puts its one empty majority-spin 4f level at or just above the Fermi level, which closes any real gap or makes it far too narrow.", "The ground state leaves out spin–orbit coupling, which is strong on Ru, and can change or remove the moments, and with them the order and any gap."]}, "run_times": {"this_property": ["r²SCAN single point with electric field gradients (40 atoms, 80 k-points, spin-polarised): 4.0 min on 16 vCPUs (Intel Xeon)."]}}